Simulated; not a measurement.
{"material": "Pnma CaZrO₃(010) on P-6m2 WN(10-12)", "what": "A dielectric film's permittivity, and the inverse capacitance of its ideal interface, calculated in r²SCAN+rVV10", "check_against_measurements": "The interface capacitance from this method failed its check against measurements, so it is only an ideal, abrupt interface's and shouldn't be taken for a real device's. On six measured capacitors it did worse than guessing, being about 60 m²/F too low for two of amorphous Al₂O₃, for which sapphire stood in, and from 7 too low to 9 too high for the others. The permittivities were far better than guessing, but also missed the bars that were set beforehand: the static one through a few crystals with soft modes, and the electronic one narrowly.", "cell": {"method": "Both lattices are from r²SCAN+rVV10 in VASP, and the electrode is strained to fit the film. This is the pair's smallest fit, whose faces needn't be those that would grow. The learned potential PET-MAD, with D3's dispersion, relaxed 32 placings and chose the endings and how the two lie. r²SCAN+rVV10 in our DFT code then relaxed the stack to 0.01 eV/Å, within any symmetry that it nearly had, and with the electrode's last 3 Å held where that potential left it. The DFT runs have no spin. It wasn't searched for unstable modes, and nothing tests whether the two would react.", "film": {"bulk_lattice_lengths_A": [5.766, 7.999, 5.572], "atoms": 70, "thickness_between_outer_atoms_A": 26.1, "plane_at_the_interface_before_relaxing": "2 Zr and 2 O"}, "electrode": {"bulk_lattice_lengths_A": [2.845, 2.845, 2.888], "atoms": 32, "thickness_between_outer_atoms_A": 9.2, "plane_at_the_interface_before_relaxing": "2 W", "strain_in_the_plane": "+0.9% and −2.1%"}, "shortest_distance_across": "1.96 Å, from the electrode's W to the film's O"}, "definitions": "The permittivity is along the film's normal. For a film of thickness t, 1/C per area is t/(ε ε₀) plus this one interface's inverse capacitance, and a capacitor's other interface adds its own. t counts from where the film would begin if all its atoms had the density of its middle, and each Å by which that plane is moved into the film adds 11.29/ε m²/F. A negative value only means that the film acts thinner than t. The added oxide thickness is the same quantity in Å of SiO₂. The electrode's imperfect screening is included. A small part of that, the Fermi level's rise within its bands, was worked out from its levels outside the program. Here t counts from 0.91 Å above the electrode's highest atom. Our DFT code's own output counts t from the input's dielectric_boundary, midway between the two sides, and lacks that small part, so it prints another value.", "with_relaxed_ions": {"method": "r²SCAN+rVV10, on 5×5 k-points with 0.15 eV of Gaussian smearing. A charged sheet over the film draws in 3×10¹² electrons per cm², and the values come from a straight line through the potential's change in the film. The ions relax in its field, at 0 K, with the film free along its normal and in shear but clamped in its plane. Constant forces cancel those that the first relaxation left.", "program": "Our DFT code (PAW, 500 eV)", "known_error": "The permittivity was a median of 4% from measurements at room temperature, on 39 crystals, but four of the five measured above 30 came out 18 to 110% too high. The inverse capacitance failed its check, and in trials on about 40 stacks a thicker film, a tighter relaxation or an electrode's finer k-mesh moved it by up to 0.8 m²/F, but for one that then fell into another structure.", "warnings": ["Some of these results are doubtful; see the notes after them."], "errors_from_the_lines_bend_and_any_leak_alone": {"permittivity": 0.5, "inverse_capacitance_m2_per_F": 0.04}, "static_permittivity": 47.0, "inverse_interface_capacitance_m2_per_F": -0.4, "added_oxide_thickness_A": -0.1, "notes_on_the_results": {"warnings": ["The gate stack's results may be inaccurate because the permittivity varies by 1.2% near the middle of the film. Use a thicker film of one material.", "So high a permittivity rests on a soft mode, and is very sensitive to the lattice and the temperature."]}}, "with_frozen_ions": {"method": "r²SCAN+rVV10, on 5×5 k-points with 0.15 eV of Gaussian smearing. A charged sheet over the film draws in 3×10¹² electrons per cm², and the values come from a straight line through the potential's change in the film. The ions are frozen.", "program": "Our DFT code (PAW, 500 eV)", "known_error": "The permittivity was 5% too high on average, against 36 measured crystals. This inverse capacitance wasn't compared with measurements. A k-mesh twice as fine moved it by up to 0.3 m²/F on ten electrodes. VASP repeated it within 0.5 on five of the six stacks that had a value in both codes.", "errors_from_the_lines_bend_and_any_leak_alone": {"permittivity": 0.007, "inverse_capacitance_m2_per_F": 0.06}, "electronic_permittivity": 4.23, "inverse_interface_capacitance_m2_per_F": -2.0, "added_oxide_thickness_A": -0.7}, "bulk_crystal": {"method": "The dielectric response of the film's bulk crystal in r²SCAN+rVV10, along the film's normal, at 0 K and in a fixed cell", "program": "our DFT code", "known_error": "Against measurements, the electronic value was 5% too high on average (41 crystals). The static one was a median of 5% off (43), but up to 60% too high where a mode is soft, and over three times too high in rutile.", "warnings": ["Some of these results are doubtful; see the notes after them."], "pressure_at_this_lattice_GPa": -0.7, "static_permittivity": 49.4, "electronic_permittivity": 4.23, "notes_on_the_results": {"warnings": ["The static dielectric tensor may be off by 0.2% because a polar mode is soft. Rerun with .accuracy('high') and without any SCF tolerance, then compare the two tensors."]}}, "structure": {"about": "As relaxed above. The first 70 atoms are the film's.", "cell_in_the_plane_A": [[5.572, 0.0], [0.0, 5.766]], "symbols": "Ca Ca O O O O Zr Zr O O Ca Ca O O O O Zr Zr O O Ca Ca O O O O Zr Zr O O Ca Ca O O O O Zr Zr O O Ca Ca O O O O Zr Zr O O Ca Ca O O O O Zr Zr O O Ca Ca O O O O Zr Zr O O N W N W N W N W N W N W N W N W N W N W N W N W N W N W N W N W", "positions_A": "2.99 0.22 43.10; 5.50 3.10 43.10; 3.40 2.44 43.27; 5.09 5.33 43.27; 1.11 1.63 41.77; 1.81 4.51 41.77; 0.09 -0.12 41.34; 2.83 2.76 41.34; 4.60 3.82 40.92; 3.89 0.93 40.92; 2.92 5.32 39.30; 5.58 2.44 39.30; 2.25 2.99 39.31; 0.67 0.10 39.31; 3.95 1.02 37.78; 4.54 3.90 37.78; 2.85 2.74 37.32; 0.07 -0.14 37.32; 1.76 4.48 36.86; 1.16 1.60 36.86; 2.78 0.16 35.32; 0.14 3.04 35.32; 3.46 2.50 35.32; 5.03 5.38 35.32; 1.17 1.59 33.78; 1.76 4.47 33.78; 0.07 -0.14 33.32; 2.86 2.74 33.33; 4.54 3.89 32.87; 3.95 1.01 32.87; 2.93 5.33 31.33; 5.57 2.44 31.33; 2.25 2.99 31.33; 0.68 0.10 31.33; 3.96 1.01 29.79; 4.54 3.90 29.79; 2.86 2.74 29.33; 0.07 -0.14 29.33; 1.76 4.47 28.87; 1.17 1.59 28.88; 2.78 0.16 27.34; 0.15 3.05 27.34; 3.47 2.50 27.34; 5.03 5.38 27.34; 1.18 1.59 25.81; 1.75 4.47 25.81; 0.07 -0.14 25.34; 2.86 2.75 25.35; 4.54 3.90 24.87; 3.96 1.02 24.88; 2.94 5.34 23.32; 5.56 2.44 23.34; 2.25 2.98 23.35; 0.69 0.12 23.35; 3.98 1.02 21.79; 4.59 3.88 21.76; 2.85 2.75 21.37; 0.11 5.62 21.34; 1.85 4.54 20.98; 1.18 1.61 20.86; 2.87 0.18 19.36; 0.10 2.98 19.31; 3.38 2.49 19.35; 5.12 5.43 19.36; 1.33 1.48 17.34; 1.75 4.39 18.04; 0.11 5.44 17.31; 2.93 2.90 17.40; 4.74 3.67 17.21; 4.05 0.98 17.19; 1.24 4.67 6.00; 5.42 3.49 6.73; 5.42 1.39 7.15; 4.03 5.74 7.77; 1.24 3.51 8.36; 5.42 2.06 9.14; 5.42 5.72 9.47; 4.02 4.29 10.33; 1.24 2.10 10.81; 5.42 0.64 11.58; 5.41 4.27 11.95; 4.01 2.88 12.89; 1.22 0.65 13.22; 5.38 4.98 14.04; 5.40 2.87 14.46; 4.16 1.25 15.25; 4.03 4.67 6.00; 2.63 3.49 6.73; 2.63 1.39 7.15; 1.24 5.74 7.77; 4.03 3.51 8.36; 2.63 2.05 9.14; 2.63 5.72 9.47; 1.24 4.30 10.32; 4.03 2.11 10.80; 2.63 0.64 11.59; 2.62 4.28 11.95; 1.23 2.87 12.88; 3.99 0.67 13.19; 2.58 5.02 14.08; 2.61 2.97 14.51; 1.37 1.35 15.23"}, "run_times": ["structure search with the learned potential PET-MAD and D3 (102 atoms): 290 s on 16 vCPUs (AMD EPYC).", "r²SCAN+rVV10 relaxation of the stack in our DFT code (102 atoms): 560 s on 16 vCPUs (AMD EPYC).", "r²SCAN+rVV10 gating of the stack with frozen ions in our DFT code (102 atoms): 651 s on 16 vCPUs (AMD EPYC).", "r²SCAN+rVV10 gating of the stack with relaxed ions in our DFT code (102 atoms): 1,727 s on 32 vCPUs (AMD EPYC).", "r²SCAN+rVV10 dielectric response of the bulk crystal in our DFT code (20 atoms): 109 s on 16 vCPUs (AMD EPYC)."]}